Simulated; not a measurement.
{"formula": "CaNb2O6", "space_group": "C2/m", "property": "infrared spectrum", "method": {"name": "r²SCAN, from the harmonic vibrations at Γ and the Born charges", "program": "dft", "known_error": "In our tests of r²SCAN on 200 measured infrared and Raman lines of 41 crystals, half of the frequencies were within 1.6% and nine in ten within 7%, soft ones worst, but no intensity was compared with a measurement."}, "notes": ["By symmetry, the optical modes are 8Ag + 4Bg, seen in Raman spectra alone; and 4Au + 8Bu, seen in infrared spectra alone.", "Only a few kinds of bond are examined in naming a mode's motion, so it may also stretch others.", "The lines are at their harmonic, transverse frequencies. Stability away from Γ wasn't calculated. Intensities are areas, averaged over directions and for a mole of the formula as it's written. A relative one has the largest as 100, and is null where symmetry forbids the line. Brackets give the direction of the field that is absorbed. Only the main shares of the kinetic energy are given.", "The remaining notes are on the crystal's structure and ground state.", "In a wide-gap oxide of Ti, V, Nb, Ta, Mo or W, the gap in r²SCAN is typically 0 to 15% below the measured edge of absorption, by our tests."], "caution": "Some of these results are doubtful; see the notes after them.", "values": {"infrared_active_lines": 12, "strongest_line_cm-1": 516, "its_intensity_km_per_mol": 2908, "total_intensity_km_per_mol": 10493, "highest_polar_longitudinal_frequency_cm-1": 898, "lines": [{"frequency_cm-1": 144, "symmetry": "Bg", "relative_intensity": null, "raman_active": true, "kinetic_energy": "Nb 92%"}, {"frequency_cm-1": 146, "symmetry": "Au (∥ b)", "relative_intensity": 0, "raman_active": false, "kinetic_energy": "Ca 69%, Nb 21%"}, {"frequency_cm-1": 160, "symmetry": "Bu (⊥ b)", "relative_intensity": 10, "raman_active": false, "kinetic_energy": "Ca 68%, O 26%"}, {"frequency_cm-1": 160, "symmetry": "Ag", "relative_intensity": null, "raman_active": true, "kinetic_energy": "Nb 64%, O 36%"}, {"frequency_cm-1": 205, "symmetry": "Bg", "relative_intensity": null, "raman_active": true, "kinetic_energy": "O 96%"}, {"frequency_cm-1": 206, "symmetry": "Bu (⊥ b)", "relative_intensity": 26, "raman_active": false, "kinetic_energy": "O 69%, Ca 29%"}, {"frequency_cm-1": 215, "symmetry": "Ag", "relative_intensity": null, "raman_active": true, "kinetic_energy": "Nb 52%, O 48%"}, {"frequency_cm-1": 243, "symmetry": "Bu (⊥ b)", "relative_intensity": 7, "raman_active": false, "kinetic_energy": "Ca 57%, O 34%"}, {"frequency_cm-1": 256, "symmetry": "Au (∥ b)", "relative_intensity": 32, "raman_active": false, "kinetic_energy": "O 81%"}, {"frequency_cm-1": 263, "symmetry": "Ag", "relative_intensity": null, "raman_active": true, "kinetic_energy": "O 80%, Nb 20%"}, {"frequency_cm-1": 286, "symmetry": "Bu (⊥ b)", "relative_intensity": 18, "raman_active": false, "kinetic_energy": "O 69%, Nb 19%"}, {"frequency_cm-1": 301, "symmetry": "Au (∥ b)", "relative_intensity": 21, "raman_active": false, "kinetic_energy": "O 85%"}, {"frequency_cm-1": 303, "symmetry": "Bg", "relative_intensity": null, "raman_active": true, "kinetic_energy": "O 98%"}, {"frequency_cm-1": 313, "symmetry": "Ag", "relative_intensity": null, "raman_active": true, "kinetic_energy": "O 69%, Nb 31%"}, {"frequency_cm-1": 379, "symmetry": "Bu (⊥ b)", "relative_intensity": 6, "raman_active": false, "kinetic_energy": "O 92%"}, {"frequency_cm-1": 458, "symmetry": "Ag", "relative_intensity": null, "raman_active": true, "kinetic_energy": "O 98%"}, {"frequency_cm-1": 487, "symmetry": "Ag", "relative_intensity": null, "raman_active": true, "kinetic_energy": "O 95%"}, {"frequency_cm-1": 489, "symmetry": "Bu (⊥ b)", "relative_intensity": 27, "raman_active": false, "kinetic_energy": "O 72%, Nb 26%"}, {"frequency_cm-1": 516, "symmetry": "Au (∥ b)", "relative_intensity": 100, "raman_active": false, "kinetic_energy": "O 93%", "motion": "stretches Nb–O"}, {"frequency_cm-1": 663, "symmetry": "Bg", "relative_intensity": null, "raman_active": true, "kinetic_energy": "O 98%", "motion": "stretches Nb–O"}, {"frequency_cm-1": 697, "symmetry": "Bu (⊥ b)", "relative_intensity": 86, "raman_active": false, "kinetic_energy": "O 86%", "motion": "stretches Nb–O"}, {"frequency_cm-1": 743, "symmetry": "Ag", "relative_intensity": null, "raman_active": true, "kinetic_energy": "O 85%, Nb 15%", "motion": "stretches Nb–O"}, {"frequency_cm-1": 809, "symmetry": "Bu (⊥ b)", "relative_intensity": 29, "raman_active": false, "kinetic_energy": "O 93%", "motion": "stretches Nb–O"}, {"frequency_cm-1": 862, "symmetry": "Ag", "relative_intensity": null, "raman_active": true, "kinetic_energy": "O 90%", "motion": "stretches Nb–O"}]}, "structure": {"cell": {"a": 9.99, "b": 3.816, "c": 7.229, "beta": 115.86}, "sites": [["Ca", "2a", 0, 0, 0], ["Nb", "4i", 0.1799, 0, 0.6305], ["O", "4i", 0.0182, 0, 0.6888], ["O", "4i", 0.2994, 0, 0.432], ["O", "4i", 0.3377, 0, 0.8804]], "relaxed_in": "r²SCAN", "starting_structure": "a calculated one from the Alexandria database"}, "ground_state": {"method": "r²SCAN", "program": "dft", "energy_above_hull_meV_per_atom": 16, "magnetic_order": "none"}, "notes_on_the_results": {"notes": ["The second strongest line, at 697 cm⁻¹, is 86% as strong as the strongest, so a small error could make them change places.", "The Born charges, as means over directions and each element's atoms, are 2.77 for Ca, 5.54 for Nb and −2.31 for O. A line's dipole needn't follow from the mean Born charges, since their principal values run from 4.02 to 6.36 for Nb and from −4.98 to −0.89 for O.", "The remaining notes are on the crystal's structure and ground state.", "The crystal lies 16 meV per atom above another structure of this formula, a measured one (COD 9000191) in space group Pbcn."]}, "run_times": {"this_property": ["r²SCAN DFPT Γ-point phonons, permittivity and Born charges with their ground state (9 atoms, 72 k-points, further k-points of its own for the field's response): 18 s on 16 vCPUs (AMD EPYC)."]}}